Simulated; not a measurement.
{"formula": "Y3SeS2", "space_group": "Immm", "property": "electric field gradients and quadrupole couplings", "method": {"name": "r²SCAN", "program": "dft", "known_error": "In our tests on 74 crystals, 83 quadrupole couplings of various elements lay typically 10% from the measured ones, and within 25% four times in five, though small ones can be far off."}, "notes": ["The gradients are for atoms at rest. Vzz is the tensor's principal value of largest size. A coupling is the size of eQVzz/h, for the isotope's tabulated quadrupole moment Q (Stone, IAEA, INDC(NDS)-0833, 2021). A site's number counts its element's sites in the structure's order."], "caution": "Some of these results are doubtful; see the notes after them.", "values": {"sites": {"Y1": {"Vzz_1e21_V_per_m2": -0.46, "asymmetry": 0.15}, "Y2": {"Vzz_1e21_V_per_m2": 0.33, "asymmetry": 0.81}, "Se": {"Vzz_1e21_V_per_m2": -2.98, "asymmetry": 0.6}, "S": {"Vzz_1e21_V_per_m2": 0.69, "asymmetry": 0.35, "Vzz_axis": "along b (towards a neighbouring Y)", "isotope": "33S", "quadrupole_coupling_size_MHz": 1.16, "highest_NQR_line_MHz": 0.592}}}, "structure": {"cell": {"a": 3.963, "b": 5.605, "c": 11.898}, "sites": [["Y", "2a", 0, 0, 0], ["Y", "4i", 0, 0, 0.3224], ["Se", "2d", 0.5, 0, 0.5], ["S", "4j", 0.5, 0, 0.1634]], "relaxed_in": "r²SCAN", "starting_structure": "a calculated one from the Alexandria database"}, "ground_state": {"method": "r²SCAN", "program": "dft", "energy_above_hull_meV_per_atom": 19, "magnetic_order": "none"}, "notes_on_the_results": {"notes": ["By Löwdin's projections, S's p orbital along the axis of Vzz holds 1.57 electrons, and the two across it 1.57 each on average. These counts move charge from anions to cations, so they compare only between sites with like neighbours, and to about 0.03 electron. In our tests an imbalance of under 0.2 electron followed the gradient poorly.", "At Y1, Y2 and Se, a coarser mesh of k-points may change the gradient by up to a quarter, or by 0.04 × 10²¹ V/m² where it is small.", "Where the asymmetry is near 1, Vzz's sign and axis say little.", "The remaining notes are on the crystal's structure and ground state.", "Another structure of this formula, one from OQMD in space group P-3m1, lies 6 meV per atom below the crystal."]}, "run_times": {"this_property": ["r²SCAN single point with electric field gradients, 2 runs (6 atoms): 7 s (1,536 k-points) and 10 s (3,000 k-points) on 16 vCPUs (AMD EPYC).", "r²SCAN single point (6 atoms, 648 k-points): 14 s on 4 vCPUs (AMD EPYC).", "Together these used 5.5 vCPU-minutes."]}}